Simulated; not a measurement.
{"material": "S in Ru", "family": "solutes and basal stacking faults in ruthenium and titanium", "design": {"metal": "Ru", "solute": "S"}, "subject": "A solute's effect on the basal stacking fault I₂ of an hcp metal", "method": "The DFT code: r²SCAN with PAW at 420 eV and Gaussian smearing of 0.2 eV, extrapolated to none. Periodic stacks of six basal layers of four atoms, with and without the intrinsic fault I₂, have their atoms relaxed in a fixed cell, on a mesh of 17×17×6 k-points in Ru and 15×15×6 in Ti. A solute's volume comes from the stress in a crystal of 96 atoms, which the learned potential PET-OMat (for Ru) or PET-MAD (for Ti) relaxes first. V, Cr, Mn, Fe and Co are given a starting spin. If that potential finds that a rattle lowers any stack with the solute, all four start from its rattled minima, on a coarser mesh.", "check_against_measurements": {"summary": "No measured slope was found for any hcp metal, so the checks are on others. Five solutes' slopes in Cu and Ag were off by 60% of their size, and the ratio between two pure fcc metals' faults by about 30%. A sixth slope, of Mg in Al (Kritzinger 1967), whose measured change is within its own error, was missed by 36 mJ/m² for each at.%. The one hcp metal with a measured fault, Co, came out with the wrong sign (−75 mJ/m², against 27, Korner 1983), and so isn't offered.", "properties": {"slope of the stacking-fault energy": {"bar": "unchecked", "least_change_taken_as_resolved": "20 mJ/m² per at.%"}}}, "limits": "All is at 0 K. The solute takes the place of a metal atom and lies at random, so it doesn't gather at the fault, and whether it would dissolve or precipitate isn't tested. Each solute has six images of itself two bond lengths away in its layer, with their spins parallel, and the slope is that between 0 and 4.2 at.%. A solute with spin starts from one state in each cell, and no lower one is sought.", "values": [{"property": "volume that one dissolved atom adds", "value": 1.286, "unit": "Å³"}, {"property": "stacking-fault energy of the pure metal", "value": 702.062, "unit": "mJ/m²"}, {"property": "slope of the stacking-fault energy", "value": -48.655, "unit": "mJ/m² per at.%"}], "report": "Ru is hcp here, with a = 2.704 Å, c = 4.262 Å and a bulk modulus of 339 GPa.\nIn the grain, S (in place of one Ru, 6 neighbours at 2.36–2.54 Å and the next at 2.81) changes the volume by +1.29 Å³, or +10% of one Ru atom's. The learned potential PET-OMat relaxed that cell, and r²SCAN relaxed it further.\nAt 0 K, the intrinsic stacking fault of pure Ru costs 702.1 mJ/m². With S as a quarter of the first, second or third layer from the fault, it costs 323.7, 504.8 or 669.5. Their mean, 499.3, stands for a random solution of 4.2 at.%, at that solution's own volume, so each at.% changes the fault's energy by -48.66 mJ/m².\nIn the learned potential PET-OMat a rattle lowers at least one of the stacks with S, so DFT relaxed all four from that potential's rattled minima. S ends 0.65 Å from the centre of its neighbours with no fault, and 0.70, 0.64 and 0.64 Å with one.", "cells": [{"cell": "clean grain", "k_mesh": [5, 5, 5], "energy_eV": -565507.420461315, "stress_GPa": [[-0.1759, 0.0, -0.0], [0.0, -0.1759, -0.0], [-0.0, -0.0, -0.1115]], "total_site_moment_bohr_magnetons": 0.0, "start_made_by": "the ideal lattice", "start_angstrom": {"symbols": ["Ru", "Ru", "Ru", "Ru", "Ru", "Ru", "Ru", "Ru", "Ru", "Ru", "Ru", "Ru", "Ru", "Ru", "Ru", "Ru", "Ru", "Ru", "Ru", "Ru", "Ru", "Ru", "Ru", "Ru", "Ru", "Ru", "Ru", "Ru", "Ru", "Ru", "Ru", "Ru", "Ru", "Ru", "Ru", "Ru", "Ru", "Ru", "Ru", "Ru", "Ru", "Ru", "Ru", "Ru", "Ru", "Ru", "Ru", "Ru", "Ru", "Ru", "Ru", "Ru", "Ru", "Ru", "Ru", "Ru", "Ru", "Ru", "Ru", "Ru", "Ru", "Ru", "Ru", "Ru", "Ru", "Ru", "Ru", "Ru", "Ru", "Ru", "Ru", "Ru", "Ru", "Ru", "Ru", "Ru", "Ru", "Ru", "Ru", "Ru", "Ru", "Ru", "Ru", "Ru", "Ru", "Ru", "Ru", "Ru", "Ru", "Ru", "Ru", "Ru", "Ru", "Ru", "Ru", "Ru"], "cell": [[10.8148, 0.0, 0.0], [-5.4074, 9.365892, 0.0], [0.0, 0.0, 12.7848]], "positions": [[0.0, 0.0, 0.0], [0.0, 1.560982, 2.1308], [0.0, 0.0, 4.2616], [0.0, 1.560982, 6.3924], [0.0, 0.0, 8.5232], [0.0, 1.560982, 10.654], [-1.35185, 2.341473, 0.0], [-1.35185, 3.902455, 2.1308], [-1.35185, 2.341473, 4.2616], [-1.35185, 3.902455, 6.3924], [-1.35185, 2.341473, 8.5232], [-1.35185, 3.902455, 10.654], [-2.7037, 4.682946, 0.0], [-2.7037, 6.243928, 2.1308], [-2.7037, 4.682946, 4.2616], [-2.7037, 6.243928, 6.3924], [-2.7037, 4.682946, 8.5232], [-2.7037, 6.243928, 10.654], [-4.05555, 7.024419, 0.0], [-4.05555, 8.585401, 2.1308], [-4.05555, 7.024419, 4.2616], [-4.05555, 8.585401, 6.3924], [-4.05555, 7.024419, 8.5232], [-4.05555, 8.585401, 10.654], [2.7037, 0.0, 0.0], [2.7037, 1.560982, 2.1308], [2.7037, 0.0, 4.2616], [2.7037, 1.560982, 6.3924], [2.7037, 0.0, 8.5232], [2.7037, 1.560982, 10.654], [1.35185, 2.341473, 0.0], [1.35185, 3.902455, 2.1308], [1.35185, 2.341473, 4.2616], [1.35185, 3.902455, 6.3924], [1.35185, 2.341473, 8.5232], [1.35185, 3.902455, 10.654], [0.0, 4.682946, 0.0], [0.0, 6.243928, 2.1308], [0.0, 4.682946, 4.2616], [0.0, 6.243928, 6.3924], [0.0, 4.682946, 8.5232], [0.0, 6.243928, 10.654], [-1.35185, 7.024419, 0.0], [-1.35185, 8.585401, 2.1308], [-1.35185, 7.024419, 4.2616], [-1.35185, 8.585401, 6.3924], [-1.35185, 7.024419, 8.5232], [-1.35185, 8.585401, 10.654], [5.4074, 0.0, 0.0], [5.4074, 1.560982, 2.1308], [5.4074, 0.0, 4.2616], [5.4074, 1.560982, 6.3924], [5.4074, 0.0, 8.5232], [5.4074, 1.560982, 10.654], [4.05555, 2.341473, 0.0], [4.05555, 3.902455, 2.1308], [4.05555, 2.341473, 4.2616], [4.05555, 3.902455, 6.3924], [4.05555, 2.341473, 8.5232], [4.05555, 3.902455, 10.654], [2.7037, 4.682946, 0.0], [2.7037, 6.243928, 2.1308], [2.7037, 4.682946, 4.2616], [2.7037, 6.243928, 6.3924], [2.7037, 4.682946, 8.5232], [2.7037, 6.243928, 10.654], [1.35185, 7.024419, 0.0], [1.35185, 8.585401, 2.1308], [1.35185, 7.024419, 4.2616], [1.35185, 8.585401, 6.3924], [1.35185, 7.024419, 8.5232], [1.35185, 8.585401, 10.654], [8.1111, 0.0, 0.0], [8.1111, 1.560982, 2.1308], [8.1111, 0.0, 4.2616], [8.1111, 1.560982, 6.3924], [8.1111, 0.0, 8.5232], [8.1111, 1.560982, 10.654], [6.75925, 2.341473, 0.0], [6.75925, 3.902455, 2.1308], [6.75925, 2.341473, 4.2616], [6.75925, 3.902455, 6.3924], [6.75925, 2.341473, 8.5232], [6.75925, 3.902455, 10.654], [5.4074, 4.682946, 0.0], [5.4074, 6.243928, 2.1308], [5.4074, 4.682946, 4.2616], [5.4074, 6.243928, 6.3924], [5.4074, 4.682946, 8.5232], [5.4074, 6.243928, 10.654], [4.05555, 7.024419, 0.0], [4.05555, 8.585401, 2.1308], [4.05555, 7.024419, 4.2616], [4.05555, 8.585401, 6.3924], [4.05555, 7.024419, 8.5232], [4.05555, 8.585401, 10.654]]}, "relaxed_by_dft_angstrom": {"symbols": ["Ru", "Ru", "Ru", "Ru", "Ru", "Ru", "Ru", "Ru", "Ru", "Ru", "Ru", "Ru", "Ru", "Ru", "Ru", "Ru", "Ru", "Ru", "Ru", "Ru", "Ru", "Ru", "Ru", "Ru", "Ru", "Ru", "Ru", "Ru", "Ru", "Ru", "Ru", "Ru", "Ru", "Ru", "Ru", "Ru", "Ru", "Ru", "Ru", "Ru", "Ru", "Ru", "Ru", "Ru", "Ru", "Ru", "Ru", "Ru", "Ru", "Ru", "Ru", "Ru", "Ru", "Ru", "Ru", "Ru", "Ru", "Ru", "Ru", "Ru", "Ru", "Ru", "Ru", "Ru", "Ru", "Ru", "Ru", "Ru", "Ru", "Ru", "Ru", "Ru", "Ru", "Ru", "Ru", "Ru", "Ru", "Ru", "Ru", "Ru", "Ru", "Ru", "Ru", "Ru", "Ru", "Ru", "Ru", "Ru", "Ru", "Ru", "Ru", "Ru", "Ru", "Ru", "Ru", "Ru"], "cell": [[10.8148, 0.0, 0.0], [-5.4074, 9.365892, 0.0], [0.0, 0.0, 12.7848]], "positions": [[-0.0, -0.0, -0.0], [0.0, 1.560982, 2.1308], [-0.0, -0.0, 4.2616], [0.0, 1.560982, 6.3924], [-0.0, -0.0, 8.5232], [0.0, 1.560982, 10.654], [-1.35185, 2.341473, -0.0], [-1.35185, 3.902455, 2.1308], [-1.35185, 2.341473, 4.2616], [-1.35185, 3.902455, 6.3924], [-1.35185, 2.341473, 8.5232], [-1.35185, 3.902455, 10.654], [-2.7037, 4.682946, -0.0], [-2.7037, 6.243928, 2.1308], [-2.7037, 4.682946, 4.2616], [-2.7037, 6.243928, 6.3924], [-2.7037, 4.682946, 8.5232], [-2.7037, 6.243928, 10.654], [-4.05555, 7.024419, -0.0], [-4.05555, 8.585401, 2.1308], [-4.05555, 7.024419, 4.2616], [-4.05555, 8.585401, 6.3924], [-4.05555, 7.024419, 8.5232], [-4.05555, 8.585401, 10.654], [2.7037, -0.0, -0.0], [2.7037, 1.560982, 2.1308], [2.7037, -0.0, 4.2616], [2.7037, 1.560982, 6.3924], [2.7037, -0.0, 8.5232], [2.7037, 1.560982, 10.654], [1.35185, 2.341473, -0.0], [1.35185, 3.902455, 2.1308], [1.35185, 2.341473, 4.2616], [1.35185, 3.902455, 6.3924], [1.35185, 2.341473, 8.5232], [1.35185, 3.902455, 10.654], [-0.0, 4.682946, -0.0], [0.0, 6.243928, 2.1308], [-0.0, 4.682946, 4.2616], [0.0, 6.243928, 6.3924], [-0.0, 4.682946, 8.5232], [0.0, 6.243928, 10.654], [-1.35185, 7.024419, -0.0], [-1.35185, 8.585401, 2.1308], [-1.35185, 7.024419, 4.2616], [-1.35185, 8.585401, 6.3924], [-1.35185, 7.024419, 8.5232], [-1.35185, 8.585401, 10.654], [5.4074, -0.0, -0.0], [5.4074, 1.560982, 2.1308], [5.4074, -0.0, 4.2616], [5.4074, 1.560982, 6.3924], [5.4074, -0.0, 8.5232], [5.4074, 1.560982, 10.654], [4.05555, 2.341473, -0.0], [4.05555, 3.902455, 2.1308], [4.05555, 2.341473, 4.2616], [4.05555, 3.902455, 6.3924], [4.05555, 2.341473, 8.5232], [4.05555, 3.902455, 10.654], [2.7037, 4.682946, -0.0], [2.7037, 6.243928, 2.1308], [2.7037, 4.682946, 4.2616], [2.7037, 6.243928, 6.3924], [2.7037, 4.682946, 8.5232], [2.7037, 6.243928, 10.654], [1.35185, 7.024419, -0.0], [1.35185, 8.585401, 2.1308], [1.35185, 7.024419, 4.2616], [1.35185, 8.585401, 6.3924], [1.35185, 7.024419, 8.5232], [1.35185, 8.585401, 10.654], [8.1111, -0.0, -0.0], [8.1111, 1.560982, 2.1308], [8.1111, -0.0, 4.2616], [8.1111, 1.560982, 6.3924], [8.1111, -0.0, 8.5232], [8.1111, 1.560982, 10.654], [6.75925, 2.341473, -0.0], [6.75925, 3.902455, 2.1308], [6.75925, 2.341473, 4.2616], [6.75925, 3.902455, 6.3924], [6.75925, 2.341473, 8.5232], [6.75925, 3.902455, 10.654], [5.4074, 4.682946, -0.0], [5.4074, 6.243928, 2.1308], [5.4074, 4.682946, 4.2616], [5.4074, 6.243928, 6.3924], [5.4074, 4.682946, 8.5232], [5.4074, 6.243928, 10.654], [4.05555, 7.024419, -0.0], [4.05555, 8.585401, 2.1308], [4.05555, 7.024419, 4.2616], [4.05555, 8.585401, 6.3924], [4.05555, 7.024419, 8.5232], [4.05555, 8.585401, 10.654]]}}, {"cell": "grain with one S", "site": "in place of one Ru, 6 neighbours at 2.36–2.54 Å and the next at 2.81", "energy_from_the_grain_eV": 0.0, "k_mesh": [5, 5, 5], "energy_eV": -560520.6777829349, "stress_GPa": [[-0.4003, -0.0, 0.0], [-0.0, -0.8307, -0.0], [0.0, -0.0, -0.2416]], "total_site_moment_bohr_magnetons": 0.0, "start_made_by": "relaxation in the learned potential PET-OMat", "start_angstrom": {"symbols": ["S", "Ru", "Ru", "Ru", "Ru", "Ru", "Ru", "Ru", "Ru", "Ru", "Ru", "Ru", "Ru", "Ru", "Ru", "Ru", "Ru", "Ru", "Ru", "Ru", "Ru", "Ru", "Ru", "Ru", "Ru", "Ru", "Ru", "Ru", "Ru", "Ru", "Ru", "Ru", "Ru", "Ru", "Ru", "Ru", "Ru", "Ru", "Ru", "Ru", "Ru", "Ru", "Ru", "Ru", "Ru", "Ru", "Ru", "Ru", "Ru", "Ru", "Ru", "Ru", "Ru", "Ru", "Ru", "Ru", "Ru", "Ru", "Ru", "Ru", "Ru", "Ru", "Ru", "Ru", "Ru", "Ru", "Ru", "Ru", "Ru", "Ru", "Ru", "Ru", "Ru", "Ru", "Ru", "Ru", "Ru", "Ru", "Ru", "Ru", "Ru", "Ru", "Ru", "Ru", "Ru", "Ru", "Ru", "Ru", "Ru", "Ru", "Ru", "Ru", "Ru", "Ru", "Ru", "Ru"], "cell": [[10.8148, 0.0, 0.0], [-5.4074, 9.365892, 0.0], [0.0, 0.0, 12.7848]], "positions": [[0.000944, -0.465303, 0.004883], [0.000944, 1.580757, 2.157807], [0.000944, 0.01097, 4.255049], [0.000944, 1.567937, 6.397283], [0.000944, 0.01097, 8.539517], [0.000944, 1.580757, 10.636759], [-1.360472, 2.373214, 0.004883], [-1.348668, 3.917389, 2.146109], [-1.350495, 2.352046, 4.269261], [-1.351147, 3.913957, 6.397283], [-1.350495, 2.352046, 8.525305], [-1.348668, 3.917389, 10.648457], [-2.687224, 4.665454, 0.004883], [-2.699712, 6.244959, 2.139593], [-2.70314, 4.69246, 4.269014], [-2.704131, 6.254332, 6.397283], [-2.70314, 4.69246, 8.525552], [-2.699712, 6.244959, 10.654973], [-4.032898, 6.987044, 0.004883], [-4.055668, 8.599619, 2.138689], [-4.053141, 7.036537, 4.267116], [-4.056948, 8.59841, 6.397283], [-4.053141, 7.036537, 8.52745], [-4.055668, 8.599619, 10.655877], [2.757638, 0.024256, 0.004883], [2.69694, 1.571886, 2.130078], [2.702586, 0.010422, 4.265741], [2.702572, 1.57095, 6.397283], [2.702586, 0.010422, 8.528825], [2.69694, 1.571886, 10.664488], [1.362361, 2.373214, 0.004883], [1.350557, 3.917389, 2.146109], [1.352383, 2.352046, 4.269261], [1.353036, 3.913957, 6.397283], [1.352383, 2.352046, 8.525305], [1.350557, 3.917389, 10.648457], [0.000944, 4.692246, 0.004883], [0.000944, 6.256018, 2.135177], [0.000944, 4.69714, 4.269109], [0.000944, 6.255586, 6.397283], [0.000944, 4.69714, 8.525457], [0.000944, 6.256018, 10.659389], [-1.356224, 7.031293, 0.004883], [-1.348577, 8.592246, 2.144075], [-1.349938, 7.033258, 4.268768], [-1.351607, 8.59726, 6.397283], [-1.349938, 7.033258, 8.525798], [-1.348577, 8.592246, 10.650491], [5.408344, -0.004286, 0.004883], [5.408344, 1.568177, 2.141548], [5.408344, 0.009882, 4.268413], [5.408344, 1.571571, 6.397283], [5.408344, 0.009882, 8.526153], [5.408344, 1.568177, 10.653018], [4.058761, 2.348718, 0.004883], [4.057821, 3.907906, 2.138849], [4.054525, 2.350025, 4.266763], [4.057409, 3.912011, 6.397283], [4.054525, 2.350025, 8.527803], [4.057821, 3.907906, 10.655717], [2.689112, 4.665454, 0.004883], [2.701601, 6.244959, 2.139593], [2.705029, 4.69246, 4.269014], [2.706019, 6.254332, 6.397283], [2.705029, 4.69246, 8.525552], [2.701601, 6.244959, 10.654973], [1.358113, 7.031293, 0.004883], [1.350465, 8.592246, 2.144075], [1.351827, 7.033258, 4.268768], [1.353495, 8.59726, 6.397283], [1.351827, 7.033258, 8.525798], [1.350465, 8.592246, 10.650491], [8.059051, 0.024256, 0.004883], [8.119749, 1.571886, 2.130078], [8.114102, 0.010422, 4.265741], [8.114117, 1.57095, 6.397283], [8.114102, 0.010422, 8.528825], [8.119749, 1.571886, 10.664488], [6.757928, 2.348718, 0.004883], [6.758868, 3.907906, 2.138849], [6.762164, 2.350025, 4.266763], [6.759279, 3.912011, 6.397283], [6.762164, 2.350025, 8.527803], [6.758868, 3.907906, 10.655717], [5.408344, 4.685344, 0.004883], [5.408344, 6.245881, 2.149292], [5.408344, 4.693366, 4.268341], [5.408344, 6.257, 6.397283], [5.408344, 4.693366, 8.526225], [5.408344, 6.245881, 10.645274], [4.034787, 6.987044, 0.004883], [4.057557, 8.599619, 2.138689], [4.05503, 7.036537, 4.267116], [4.058836, 8.59841, 6.397283], [4.05503, 7.036537, 8.52745], [4.057557, 8.599619, 10.655877]]}, "relaxed_by_dft_angstrom": {"symbols": ["S", "Ru", "Ru", "Ru", "Ru", "Ru", "Ru", "Ru", "Ru", "Ru", "Ru", "Ru", "Ru", "Ru", "Ru", "Ru", "Ru", "Ru", "Ru", "Ru", "Ru", "Ru", "Ru", "Ru", "Ru", "Ru", "Ru", "Ru", "Ru", "Ru", "Ru", "Ru", "Ru", "Ru", "Ru", "Ru", "Ru", "Ru", "Ru", "Ru", "Ru", "Ru", "Ru", "Ru", "Ru", "Ru", "Ru", "Ru", "Ru", "Ru", "Ru", "Ru", "Ru", "Ru", "Ru", "Ru", "Ru", "Ru", "Ru", "Ru", "Ru", "Ru", "Ru", "Ru", "Ru", "Ru", "Ru", "Ru", "Ru", "Ru", "Ru", "Ru", "Ru", "Ru", "Ru", "Ru", "Ru", "Ru", "Ru", "Ru", "Ru", "Ru", "Ru", "Ru", "Ru", "Ru", "Ru", "Ru", "Ru", "Ru", "Ru", "Ru", "Ru", "Ru", "Ru", "Ru"], "cell": [[10.8148, 0.0, 0.0], [-5.4074, 9.365892, 0.0], [0.0, 0.0, 12.7848]], "positions": [[0.000944, -0.46382, 0.004883], [0.000944, 1.58266, 2.156102], [0.000944, 0.011138, 4.255744], [0.000944, 1.569531, 6.397283], [0.000944, 0.011138, 8.538822], [0.000944, 1.58266, 10.638464], [-1.360772, 2.374607, 0.004883], [-1.349391, 3.916245, 2.14392], [-1.35281, 2.35208, 4.267335], [-1.352303, 3.912774, 6.397283], [-1.35281, 2.35208, 8.527231], [-1.349391, 3.916245, 10.650646], [-2.686536, 4.658207, 0.004883], [-2.701435, 6.242507, 2.140406], [-2.703125, 4.691088, 4.271192], [-2.703403, 6.253239, 6.397283], [-2.703125, 4.691088, 8.523374], [-2.701435, 6.242507, 10.65416], [-4.030736, 6.979993, 0.004883], [-4.053222, 8.602877, 2.131058], [-4.054098, 7.034678, 4.268123], [-4.054578, 8.600013, 6.397283], [-4.054098, 7.034678, 8.526443], [-4.053222, 8.602877, 10.663508], [2.761955, 0.03151, 0.004883], [2.699041, 1.573238, 2.134217], [2.704422, 0.009489, 4.262455], [2.70215, 1.568938, 6.397283], [2.704422, 0.009489, 8.532111], [2.699041, 1.573238, 10.660349], [1.36266, 2.374607, 0.004883], [1.35128, 3.916245, 2.14392], [1.354699, 2.35208, 4.267335], [1.354192, 3.912774, 6.397283], [1.354699, 2.35208, 8.527231], [1.35128, 3.916245, 10.650646], [0.000944, 4.692862, 0.004883], [0.000944, 6.256451, 2.139292], [0.000944, 4.694248, 4.267538], [0.000944, 6.255829, 6.397283], [0.000944, 4.694248, 8.527028], [0.000944, 6.256451, 10.655274], [-1.354724, 7.032124, 0.004883], [-1.348334, 8.593375, 2.141064], [-1.352285, 7.034479, 4.268725], [-1.350645, 8.597721, 6.397283], [-1.352285, 7.034479, 8.525841], [-1.348334, 8.593375, 10.653502], [5.408344, -0.002086, 0.004883], [5.408344, 1.567629, 2.14312], [5.408344, 0.00787, 4.270645], [5.408344, 1.571737, 6.397283], [5.408344, 0.00787, 8.523921], [5.408344, 1.567629, 10.651446], [4.056476, 2.350401, 0.004883], [4.057808, 3.908215, 2.140261], [4.052656, 2.349976, 4.265544], [4.058619, 3.910515, 6.397283], [4.052656, 2.349976, 8.529022], [4.057808, 3.908215, 10.654305], [2.688425, 4.658207, 0.004883], [2.703323, 6.242507, 2.140406], [2.705013, 4.691088, 4.271192], [2.705292, 6.253239, 6.397283], [2.705013, 4.691088, 8.523374], [2.703323, 6.242507, 10.65416], [1.356612, 7.032124, 0.004883], [1.350223, 8.593375, 2.141064], [1.354174, 7.034479, 4.268725], [1.352534, 8.597721, 6.397283], [1.354174, 7.034479, 8.525841], [1.350223, 8.593375, 10.653502], [8.054733, 0.03151, 0.004883], [8.117647, 1.573238, 2.134217], [8.112267, 0.009489, 4.262455], [8.114538, 1.568938, 6.397283], [8.112267, 0.009489, 8.532111], [8.117647, 1.573238, 10.660349], [6.760212, 2.350401, 0.004883], [6.758881, 3.908215, 2.140261], [6.764032, 2.349976, 4.265544], [6.75807, 3.910515, 6.397283], [6.764032, 2.349976, 8.529022], [6.758881, 3.908215, 10.654305], [5.408344, 4.690172, 0.004883], [5.408344, 6.248107, 2.151366], [5.408344, 4.69581, 4.269272], [5.408344, 6.258168, 6.397283], [5.408344, 4.69581, 8.525294], [5.408344, 6.248107, 10.6432], [4.032625, 6.979993, 0.004883], [4.05511, 8.602877, 2.131058], [4.055986, 7.034678, 4.268123], [4.056467, 8.600013, 6.397283], [4.055986, 7.034678, 8.526443], [4.05511, 8.602877, 10.663508]]}}, {"cell": "close-packed stack, pure, with no fault", "k_mesh": [17, 17, 6], "energy_eV": -141376.86864928063, "stress_GPa": [[-0.0061, -0.0, -0.0], [-0.0, -0.0061, 0.0], [-0.0, 0.0, -0.0593]], "total_site_moment_bohr_magnetons": 0.0, "start_made_by": "the ideal lattice", "start_angstrom": {"symbols": ["Ru", "Ru", "Ru", "Ru", "Ru", "Ru", "Ru", "Ru", "Ru", "Ru", "Ru", "Ru", "Ru", "Ru", "Ru", "Ru", "Ru", "Ru", "Ru", "Ru", "Ru", "Ru", "Ru", "Ru"], "cell": [[5.408, 0.0, 0.0], [2.704, 4.683465, 0.0], [0.0, 0.0, 12.786]], "positions": [[0.0, 0.0, 0.0], [6.76, 3.902888, 2.131], [1.352, 2.341733, 0.0], [5.408, 1.561155, 2.131], [2.704, 0.0, 0.0], [4.056, 3.902888, 2.131], [4.056, 2.341733, 0.0], [2.704, 1.561155, 2.131], [0.0, 0.0, 4.262], [6.76, 3.902888, 6.393], [1.352, 2.341733, 4.262], [5.408, 1.561155, 6.393], [2.704, 0.0, 4.262], [4.056, 3.902888, 6.393], [4.056, 2.341733, 4.262], [2.704, 1.561155, 6.393], [0.0, 0.0, 8.524], [6.76, 3.902888, 10.655], [1.352, 2.341733, 8.524], [5.408, 1.561155, 10.655], [2.704, 0.0, 8.524], [4.056, 3.902888, 10.655], [4.056, 2.341733, 8.524], [2.704, 1.561155, 10.655]]}, "relaxed_by_dft_angstrom": {"symbols": ["Ru", "Ru", "Ru", "Ru", "Ru", "Ru", "Ru", "Ru", "Ru", "Ru", "Ru", "Ru", "Ru", "Ru", "Ru", "Ru", "Ru", "Ru", "Ru", "Ru", "Ru", "Ru", "Ru", "Ru"], "cell": [[5.408, 0.0, 0.0], [2.704, 4.683465, 0.0], [0.0, 0.0, 12.786]], "positions": [[-0.0, 0.0, -0.0], [6.76, 3.902888, 2.131], [1.352, 2.341733, -0.0], [5.408, 1.561155, 2.131], [2.704, 0.0, -0.0], [4.056, 3.902888, 2.131], [4.056, 2.341733, -0.0], [2.704, 1.561155, 2.131], [-0.0, 0.0, 4.262], [6.76, 3.902888, 6.393], [1.352, 2.341733, 4.262], [5.408, 1.561155, 6.393], [2.704, 0.0, 4.262], [4.056, 3.902888, 6.393], [4.056, 2.341733, 4.262], [2.704, 1.561155, 6.393], [-0.0, 0.0, 8.524], [6.76, 3.902888, 10.655], [1.352, 2.341733, 8.524], [5.408, 1.561155, 10.655], [2.704, 0.0, 8.524], [4.056, 3.902888, 10.655], [4.056, 2.341733, 8.524], [2.704, 1.561155, 10.655]]}}, {"cell": "close-packed stack, pure, with a fault", "k_mesh": [17, 17, 6], "energy_eV": -141375.7587891387, "stress_GPa": [[0.8181, -0.0008, 0.0001], [-0.0008, 0.8171, -0.0001], [0.0001, -0.0001, -4.6224]], "total_site_moment_bohr_magnetons": 0.0, "start_made_by": "the ideal lattice", "start_angstrom": {"symbols": ["Ru", "Ru", "Ru", "Ru", "Ru", "Ru", "Ru", "Ru", "Ru", "Ru", "Ru", "Ru", "Ru", "Ru", "Ru", "Ru", "Ru", "Ru", "Ru", "Ru", "Ru", "Ru", "Ru", "Ru"], "cell": [[5.408, 0.0, 0.0], [2.704, 4.683465, 0.0], [-1.352, 0.780578, 12.786]], "positions": [[0.0, 0.0, 0.0], [6.76, 3.902888, 2.131], [1.352, 2.341733, 0.0], [5.408, 1.561155, 2.131], [2.704, 0.0, 0.0], [4.056, 3.902888, 2.131], [4.056, 2.341733, 0.0], [2.704, 1.561155, 2.131], [2.704, 4.683465, 4.262], [1.352, 3.902888, 6.393], [1.352, 2.341733, 4.262], [0.0, 1.561155, 6.393], [5.408, 4.683465, 4.262], [4.056, 3.902888, 6.393], [4.056, 2.341733, 4.262], [2.704, 1.561155, 6.393], [2.704, 4.683465, 8.524], [1.352, 3.902888, 10.655], [1.352, 2.341733, 8.524], [0.0, 1.561155, 10.655], [5.408, 4.683465, 8.524], [4.056, 3.902888, 10.655], [4.056, 2.341733, 8.524], [2.704, 1.561155, 10.655]]}, "relaxed_by_dft_angstrom": {"symbols": ["Ru", "Ru", "Ru", "Ru", "Ru", "Ru", "Ru", "Ru", "Ru", "Ru", "Ru", "Ru", "Ru", "Ru", "Ru", "Ru", "Ru", "Ru", "Ru", "Ru", "Ru", "Ru", "Ru", "Ru"], "cell": [[5.408, 0.0, 0.0], [2.704, 4.683465, 0.0], [-1.352, 0.780578, 12.786]], "positions": [[3.4e-05, -2e-05, 0.042559], [6.760016, 3.902878, 2.158645], [1.352034, 2.341713, 0.042559], [5.408016, 1.561146, 2.158645], [2.704034, -2e-05, 0.042559], [4.056016, 3.902878, 2.158645], [4.056034, 2.341713, 0.042559], [2.704016, 1.561146, 2.158645], [2.704011, 4.683459, 4.260442], [1.351989, 3.902894, 6.394558], [1.352011, 2.341726, 4.260442], [-1.1e-05, 1.561162, 6.394558], [5.408011, 4.683459, 4.260442], [4.055989, 3.902894, 6.394558], [4.056011, 2.341726, 4.260442], [2.703989, 1.561162, 6.394558], [2.703984, 4.683475, 8.496355], [1.351966, 3.902908, 10.612441], [1.351984, 2.341742, 8.496355], [-3.4e-05, 1.561175, 10.612441], [5.407984, 4.683475, 8.496355], [4.055966, 3.902908, 10.612441], [4.055984, 2.341742, 8.496355], [2.703966, 1.561175, 10.612441]]}}, {"cell": "close-packed stack, one S, with no fault", "k_mesh": [13, 13, 5], "energy_eV": -136390.19818498433, "stress_GPa": [[-0.9233, 0.6857, 0.0], [0.6857, -0.6358, 0.0], [0.0, 0.0, -0.534]], "total_site_moment_bohr_magnetons": 0.0, "start_made_by": "relaxation in the learned potential PET-OMat", "start_angstrom": {"symbols": ["S", "Ru", "Ru", "Ru", "Ru", "Ru", "Ru", "Ru", "Ru", "Ru", "Ru", "Ru", "Ru", "Ru", "Ru", "Ru", "Ru", "Ru", "Ru", "Ru", "Ru", "Ru", "Ru", "Ru"], "cell": [[5.414, 0.0, 0.0], [2.707, 4.688662, 0.0], [0.0, 0.0, 12.801]], "positions": [[-0.345705, 0.472169, -0.005567], [6.795091, 3.845483, 2.153923], [1.338302, 2.245111, -0.005567], [5.395609, 1.521772, 2.159286], [2.748524, -0.045185, -0.005567], [4.066315, 3.883155, 2.174694], [3.966346, 2.439445, -0.005567], [2.696791, 1.521415, 2.139872], [0.008167, -0.035143, 4.260113], [6.781991, 3.867718, 6.394933], [1.361339, 2.305554, 4.267686], [5.4204, 1.524291, 6.394933], [2.724634, -0.035694, 4.2728], [4.066859, 3.874314, 6.394933], [4.060388, 2.311641, 4.270999], [2.713571, 1.52482, 6.394933], [0.008167, -0.035143, 8.529754], [6.795091, 3.845483, 10.635944], [1.361339, 2.305554, 8.522181], [5.395609, 1.521772, 10.630581], [2.724634, -0.035694, 8.517067], [4.066315, 3.883155, 10.615173], [4.060388, 2.311641, 8.518868], [2.696791, 1.521415, 10.649995]]}, "relaxed_by_dft_angstrom": {"symbols": ["S", "Ru", "Ru", "Ru", "Ru", "Ru", "Ru", "Ru", "Ru", "Ru", "Ru", "Ru", "Ru", "Ru", "Ru", "Ru", "Ru", "Ru", "Ru", "Ru", "Ru", "Ru", "Ru", "Ru"], "cell": [[5.414, 0.0, 0.0], [2.707, 4.688662, 0.0], [0.0, 0.0, 12.801]], "positions": [[-0.39087, 0.499105, -0.005567], [6.801315, 3.838106, 2.142894], [1.35223, 2.235929, -0.005567], [5.395838, 1.514781, 2.13425], [2.734863, -0.044572, -0.005567], [4.067064, 3.883056, 2.181604], [3.946898, 2.467105, -0.005567], [2.700196, 1.520848, 2.152196], [0.009504, -0.037555, 4.265385], [6.788299, 3.868098, 6.394933], [1.363124, 2.30198, 4.259115], [5.427404, 1.520213, 6.394933], [2.727873, -0.034252, 4.270422], [4.069677, 3.873555, 6.394933], [4.065005, 2.310511, 4.267565], [2.718617, 1.524665, 6.394933], [0.009504, -0.037555, 8.524482], [6.801315, 3.838106, 10.646973], [1.363124, 2.30198, 8.530752], [5.395838, 1.514781, 10.655617], [2.727873, -0.034252, 8.519445], [4.067064, 3.883056, 10.608263], [4.065005, 2.310511, 8.522302], [2.700196, 1.520848, 10.637671]]}}, {"cell": "close-packed stack, one S in layer 1 from a fault", "k_mesh": [13, 13, 5], "energy_eV": -136389.68536209155, "stress_GPa": [[-0.2114, -0.4764, 0.4619], [-0.4764, -0.6196, -0.3661], [0.4619, -0.3661, -4.5718]], "total_site_moment_bohr_magnetons": 0.0, "start_made_by": "relaxation in the learned potential PET-OMat", "start_angstrom": {"symbols": ["S", "Ru", "Ru", "Ru", "Ru", "Ru", "Ru", "Ru", "Ru", "Ru", "Ru", "Ru", "Ru", "Ru", "Ru", "Ru", "Ru", "Ru", "Ru", "Ru", "Ru", "Ru", "Ru", "Ru"], "cell": [[5.414, 0.0, 0.0], [2.707, 4.688662, 0.0], [-1.3535, 0.781444, 12.801]], "positions": [[0.325509, 0.559623, -0.05133], [6.764638, 3.917096, 2.171033], [1.457347, 2.521989, 0.009203], [5.42426, 1.544393, 2.17976], [2.624292, -0.018251, 0.032858], [4.023524, 3.873787, 2.172661], [4.10289, 2.257536, 0.002136], [2.7082, 1.560233, 2.14893], [2.69558, 4.681763, 4.256976], [1.343179, 3.900712, 6.374102], [1.34754, 2.34609, 4.26126], [-0.009415, 1.556406, 6.379061], [5.393331, 4.682219, 4.262454], [4.04623, 3.896247, 6.380854], [4.051374, 2.33429, 4.258876], [2.692755, 1.553772, 6.365064], [2.697248, 4.679073, 8.47297], [1.359413, 3.84716, 10.577463], [1.343457, 2.336487, 8.50267], [-0.011076, 1.537154, 10.574878], [5.404818, 4.671977, 8.47098], [4.036563, 3.905874, 10.61978], [4.042341, 2.333303, 8.473249], [2.640991, 1.556506, 10.568085]]}, "relaxed_by_dft_angstrom": {"symbols": ["S", "Ru", "Ru", "Ru", "Ru", "Ru", "Ru", "Ru", "Ru", "Ru", "Ru", "Ru", "Ru", "Ru", "Ru", "Ru", "Ru", "Ru", "Ru", "Ru", "Ru", "Ru", "Ru", "Ru"], "cell": [[5.414, 0.0, 0.0], [2.707, 4.688662, 0.0], [-1.3535, 0.781444, 12.801]], "positions": [[0.345305, 0.614445, -0.040267], [6.758327, 3.917465, 2.175824], [1.480918, 2.55709, 0.013136], [5.426191, 1.532291, 2.156475], [2.62266, -0.020671, 0.039999], [4.005018, 3.868337, 2.164188], [4.095245, 2.273086, -0.008414], [2.707016, 1.554584, 2.146709], [2.688061, 4.677926, 4.252043], [1.343256, 3.895032, 6.377958], [1.342182, 2.340463, 4.254485], [-0.013041, 1.552389, 6.384411], [5.385378, 4.679045, 4.258418], [4.044705, 3.895077, 6.3874], [4.048381, 2.331262, 4.242158], [2.694914, 1.551053, 6.361563], [2.699739, 4.676659, 8.467298], [1.36852, 3.850768, 10.577336], [1.347924, 2.331122, 8.526411], [-0.02037, 1.519695, 10.589259], [5.410958, 4.671798, 8.472342], [4.035758, 3.895574, 10.600802], [4.041662, 2.33022, 8.47798], [2.646283, 1.540726, 10.58646]]}}, {"cell": "close-packed stack, one S in layer 2 from a fault", "k_mesh": [13, 13, 5], "energy_eV": -136389.39834188885, "stress_GPa": [[-0.2373, -0.4226, -0.1484], [-0.4226, 0.5199, 0.032], [-0.1484, 0.032, -4.2279]], "total_site_moment_bohr_magnetons": 0.0, "start_made_by": "relaxation in the learned potential PET-OMat", "start_angstrom": {"symbols": ["Ru", "S", "Ru", "Ru", "Ru", "Ru", "Ru", "Ru", "Ru", "Ru", "Ru", "Ru", "Ru", "Ru", "Ru", "Ru", "Ru", "Ru", "Ru", "Ru", "Ru", "Ru", "Ru", "Ru"], "cell": [[5.414, 0.0, 0.0], [2.707, 4.688662, 0.0], [-1.3535, 0.781444, 12.801]], "positions": [[0.047738, 0.063853, -0.013628], [6.16985, 3.854467, 2.104544], [1.410593, 2.325264, 0.01614], [5.447045, 1.602696, 2.178359], [2.722185, 0.021452, 0.009729], [3.916205, 3.906234, 2.169452], [4.072789, 2.331597, 0.042436], [2.769667, 1.542685, 2.177342], [2.715704, 4.713358, 4.321374], [1.375529, 3.928316, 6.400549], [1.407303, 2.371551, 4.301398], [0.027632, 1.590318, 6.418816], [5.437274, 4.678936, 4.299389], [4.077424, 3.926013, 6.405501], [4.08018, 2.349472, 4.298035], [2.727916, 1.578512, 6.404792], [2.728568, 4.710372, 8.508487], [1.358643, 3.94636, 10.628667], [1.37765, 2.367469, 8.504651], [-0.001129, 1.589937, 10.695796], [5.434772, 4.70599, 8.508005], [4.093584, 3.933637, 10.62367], [4.082369, 2.362595, 8.492681], [2.71475, 1.556405, 10.63471]]}, "relaxed_by_dft_angstrom": {"symbols": ["Ru", "S", "Ru", "Ru", "Ru", "Ru", "Ru", "Ru", "Ru", "Ru", "Ru", "Ru", "Ru", "Ru", "Ru", "Ru", "Ru", "Ru", "Ru", "Ru", "Ru", "Ru", "Ru", "Ru"], "cell": [[5.414, 0.0, 0.0], [2.707, 4.688662, 0.0], [-1.3535, 0.781444, 12.801]], "positions": [[0.034993, 0.062097, -0.015933], [6.147134, 3.841151, 2.11269], [1.416417, 2.334445, 0.032252], [5.443536, 1.591629, 2.170434], [2.729033, 0.027012, 0.031378], [3.901879, 3.897893, 2.165092], [4.086066, 2.330351, 0.021834], [2.781844, 1.553653, 2.173773], [2.721609, 4.712745, 4.321792], [1.381604, 3.925951, 6.393287], [1.415504, 2.370339, 4.282996], [0.030127, 1.588512, 6.421959], [5.44296, 4.675157, 4.282789], [4.079252, 3.925672, 6.4111], [4.088014, 2.351559, 4.303118], [2.732988, 1.577269, 6.402299], [2.728733, 4.713634, 8.516929], [1.353425, 3.947784, 10.613005], [1.376472, 2.369459, 8.506363], [-0.013385, 1.598934, 10.718286], [5.437294, 4.707403, 8.510132], [4.087924, 3.938362, 10.624062], [4.086354, 2.362319, 8.493956], [2.704462, 1.554158, 10.637301]]}}, {"cell": "close-packed stack, one S in layer 3 from a fault", "k_mesh": [13, 13, 5], "energy_eV": -136389.13747730557, "stress_GPa": [[0.8312, 0.1271, 0.2263], [0.1271, -0.5099, -0.0389], [0.2263, -0.0389, -4.6546]], "total_site_moment_bohr_magnetons": 0.0, "start_made_by": "relaxation in the learned potential PET-OMat", "start_angstrom": {"symbols": ["Ru", "Ru", "Ru", "Ru", "Ru", "Ru", "Ru", "Ru", "S", "Ru", "Ru", "Ru", "Ru", "Ru", "Ru", "Ru", "Ru", "Ru", "Ru", "Ru", "Ru", "Ru", "Ru", "Ru"], "cell": [[5.414, 0.0, 0.0], [2.707, 4.688662, 0.0], [-1.3535, 0.781444, 12.801]], "positions": [[0.00728, 0.04567, 0.030471], [6.759738, 3.992528, 2.1372], [1.341101, 2.41503, 0.005624], [5.423098, 1.596594, 2.107781], [2.705345, 0.022812, 0.012511], [4.042814, 3.934062, 2.118661], [4.080669, 2.395675, 0.006356], [2.693931, 1.597566, 2.13075], [2.931465, 4.160958, 4.250454], [1.342983, 3.981428, 6.384785], [1.350292, 2.403524, 4.245667], [0.00482, 1.597458, 6.413383], [5.342157, 4.748184, 4.248753], [4.040103, 3.933554, 6.402584], [4.11451, 2.24169, 4.248005], [2.690224, 1.594397, 6.384179], [2.703528, 4.734492, 8.47613], [1.348661, 3.944117, 10.604945], [1.352931, 2.399301, 8.485962], [0.008744, 1.619296, 10.610699], [5.411013, 4.732663, 8.480101], [4.060866, 3.952694, 10.609837], [4.058099, 2.380709, 8.485101], [2.690673, 1.611053, 10.584037]]}, "relaxed_by_dft_angstrom": {"symbols": ["Ru", "Ru", "Ru", "Ru", "Ru", "Ru", "Ru", "Ru", "S", "Ru", "Ru", "Ru", "Ru", "Ru", "Ru", "Ru", "Ru", "Ru", "Ru", "Ru", "Ru", "Ru", "Ru", "Ru"], "cell": [[5.414, 0.0, 0.0], [2.707, 4.688662, 0.0], [-1.3535, 0.781444, 12.801]], "positions": [[0.010384, 0.051612, 0.026532], [6.766851, 4.003111, 2.143989], [1.339009, 2.412282, 0.010075], [5.429234, 1.590688, 2.097022], [2.708948, 0.020452, 0.021469], [4.046892, 3.926524, 2.126913], [4.094899, 2.395481, 0.004427], [2.694205, 1.603095, 2.117685], [2.949639, 4.125793, 4.229886], [1.329685, 3.995616, 6.385336], [1.344548, 2.408759, 4.248358], [-0.00158, 1.598551, 6.422001], [5.331995, 4.768036, 4.244199], [4.021573, 3.938044, 6.3844], [4.12675, 2.211719, 4.242435], [2.688074, 1.602851, 6.406758], [2.695408, 4.737265, 8.4868], [1.347853, 3.940885, 10.60522], [1.353507, 2.399798, 8.489925], [0.010758, 1.61805, 10.611184], [5.403446, 4.734641, 8.474892], [4.064498, 3.953818, 10.614322], [4.057526, 2.384868, 8.486821], [2.690942, 1.613514, 10.583327]]}}], "run_times": ["r²SCAN lattice constants in the DFT code (2 atoms): 54 s on 16 vCPUs (Intel Xeon).", "r²SCAN equation of state in the DFT code (2 atoms): 19 s on 16 vCPUs (AMD EPYC).", "vibrations with the learned potential PET-OMat (96 atoms): 56 s on 16 vCPUs (AMD EPYC).", "search for sites, and vibrations, with the learned potential PET-OMat (96 atoms): 95 s on 16 vCPUs (Intel Xeon).", "r²SCAN relaxation, 7 runs (24 to 96 atoms): 39 to 1,002 s each on 16 vCPUs (AMD EPYC, Intel Xeon).", "r²SCAN relaxation (24 atoms): 171 s on 60 vCPUs (AMD EPYC).", "search for states of lower symmetry with the learned potential PET-OMat (24 atoms): 18 s on 16 vCPUs (AMD EPYC)."]}